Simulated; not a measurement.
{"formula": "NpH2Cl8", "space_group": "C2/m", "property": "band gap", "method": {"name": "HSE06, without phonons or spin–orbit coupling", "program": "dft", "known_error": "We have no test on such magnets, and in our tests on four magnetic dioxides of actinides HSE06 missed the measured gap by 0.3 eV on average."}, "notes": ["The least direct gap is taken within one spin.", "Spin–orbit coupling, which is left out, splits a partly filled f shell, and may change this gap markedly.", "Coordinates of k are in the reciprocal axes of the conventional cell.", "The remaining notes are on the crystal's structure and ground state.", "A partly filled 5f shell has several states in r²SCAN, and a calculation can end in one that is up to 0.1 eV per atom above the lowest, with another gap and another ranking of the magnetic orders.", "The ground state's moments on neptunium are the spins alone, without the orbital moments that spin–orbit coupling brings. The real moments on neptunium, and their order, may be quite different, or they may vanish.", "r²SCAN puts the filled 5f levels of neptunium too high and the empty ones too low, so the real gap may be much wider than r²SCAN's, as it was by 1.5 to 2 eV in our tests of three dioxides.", "r²SCAN+rVV10 can choose the wrong magnetic order, or give one to a crystal that really has none."], "caution": "The crystal's structure or ground state is in some doubt; see the notes after the results.", "values": {"band_gap_eV": 2.36, "gap_type": "indirect", "valence_top_at": "zone-boundary point k = (0, 0, 0.5)", "conduction_bottom_at": "zone-boundary point k = (1, 0, 0)", "least_direct_gap_eV": 2.42, "least_direct_gap_at": "zone-boundary point k = (0, 0, 0.5)", "band_gap_with_spin_orbit_eV": null}, "structure": {"cell": {"a": 11.807, "b": 7.345, "c": 6.384, "beta": 89.13}, "sites": [["Np", "2a", 0, 0, 0], ["H", "4i", 0.2771, 0, 0.2837], ["Cl", "4i", 0.1239, 0, 0.6907], ["Cl", "4i", 0.3769, 0, 0.3616], ["Cl", "8j", 0.1188, 0.2351, 0.158]], "relaxed_in": "r²SCAN+rVV10", "starting_structure": "a calculated one from the Alexandria database"}, "ground_state": {"method": "r²SCAN+rVV10", "program": "dft", "energy_above_hull_meV_per_atom": 22, "band_gap_eV": 1.56, "band_gap_with_spin_orbit_eV": 1.36, "magnetic_order": "ferromagnetic", "kind_of_order_is_decided_in_this_method": false}, "notes_on_the_results": {"notes": ["Both edges belong to the majority spin.", "HSE06 with spin–orbit coupling isn't set up here for magnets. The change that the coupling makes in r²SCAN+rVV10 would leave a gap of 2.17 eV, but what it does to this partly filled shell there needn't hold in HSE06.", "The remaining notes are on the crystal's structure and ground state.", "The magnetic order is undecided, since the lowest states are too close to rank with confidence."]}, "run_times": {"this_property": ["HSE06 single point with band energies (11 atoms, 36 k-points, bands at 3 k-points, spin-polarised): 3.0 min on 16 vCPUs (Intel Xeon).", "PBEsol+U single point, 2 runs (11 atoms, 12 k-points, spin-polarised): 8 s each on 4 vCPUs (AMD EPYC).", "PBEsol+U search for the lowest filling of the orbitals (11 atoms, 12 k-points, spin-polarised, light settings): 51 s on 4 vCPUs (AMD EPYC).", "HSE06 single point (11 atoms, 36 k-points, spin-polarised): 2.2 min on 16 vCPUs (Intel Xeon).", "Together these used 88 vCPU-minutes."]}}